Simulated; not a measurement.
{"formula": "TaAu5", "space_group": "P4/mmm", "property": "relaxed structure and formation energy", "method": {"name": "r²SCAN", "program": "our DFT code", "known_error": "On alloys and other crystals with few anions or none in our tests, it missed measured formation enthalpies by 0.05 eV per atom and volumes by 1.5% on average."}, "notes": ["A learned potential took the relaxation's first steps, and DFT finished it. No distortion of lower symmetry was looked for, except any that an order of spins or orbitals brings, so the crystal may be unstable against one.", "The values with spin–orbit coupling rest on a further run, with no atom moved. All the others leave it out. In our tests on six compounds, our DFT code and VASP differed by 0.01 eV per atom on average in the coupling's effect on the formation energy.", "The hull is built from a list of measured and predicted phases of these elements, in the same method. Most of those were relaxed by a learned potential and then loosely by DFT, which in a few left the potential's cell as it was.", "In our tests the cohesive energies of 22 transition metals missed by 0.4 eV per atom on average, and a compound carries its elements' errors in proportion.", "The states at the Fermi level are averaged over about 0.1 eV.", "A label such as Au1 counts that element's sites, in the structure's order.", "The formation energy is relative to bcc Ta and fcc Au.", "Our list of phases has no other structure of this formula, so none was compared."], "values": {"formation_energy_eV_per_atom": -0.047, "energy_above_hull_meV_per_atom": 4, "cohesive_energy_eV_per_atom": 4.23, "band_gap_eV": 0.0, "states_at_fermi_level_per_eV_per_atom": 0.45, "unenhanced_sommerfeld_coefficient_mJ_per_K2_per_mol_of_atoms": 1.06, "density_g_per_cm3": 18.45, "volume_Å3_per_atom": 17.48, "magnetic_order": "none", "formation_energy_with_spin_orbit_eV_per_atom": -0.058, "band_gap_with_spin_orbit_eV": 0.0, "states_at_fermi_level_with_spin_orbit_per_eV_per_atom": 0.45, "dimensions_of_bonding": 3, "is_polar": false, "nearest_neighbours_Å": {"Ta–Au": 2.85, "Au–Au": 2.91}, "neighbours": {"Ta": "8 Au at 2.85 Å and 4 Ta at 2.94 Å [cuboctahedron]", "Au1": "12 Au (8 at 2.91 and 4 at 2.94 Å) [cuboctahedron]", "Au2": "12 Au (4 at 2.91 and 8 at 2.94 Å) [cuboctahedron]", "Au3": "4 Ta at 2.85 Å and 8 Au at 2.94 Å [cuboctahedron]"}, "lowest_mixture_of_other_formulas": [{"formula": "TaAu4", "space_group": "I4/mmm", "share_of_atoms": 0.833, "formation_energy_eV_per_atom": -0.062, "structure_is_from": "Alexandria"}, {"formula": "Au", "share_of_atoms": 0.167}], "energy_above_that_mixture_meV_per_atom": 4}, "structure": {"cell": {"a": 2.942, "c": 12.117}, "sites": [["Ta", "1a", 0, 0, 0], ["Au", "1d", 0.5, 0.5, 0.5], ["Au", "2g", 0, 0, 0.3326], ["Au", "2h", 0.5, 0.5, 0.1608]], "relaxed_in": "r²SCAN", "before_relaxation": {"source": "a calculated one from the Alexandria database", "space_group": "P4/mmm", "cell": {"a": 2.945, "c": 12.447}, "sites": [["Ta", "1a", 0, 0, 0], ["Au", "1d", 0.5, 0.5, 0.5], ["Au", "2g", 0, 0, 0.3311], ["Au", "2h", 0.5, 0.5, 0.1588]]}}, "notes_on_the_results": {"notes": ["The relaxed crystal is itself among the listed phases, one from Alexandria.", "No lower state came from starting with parallel or opposed spins."]}, "run_times": {"relaxation_and_ground_state": ["The learned potential PET-MAD, first guess at the structure, which DFT may not use (6 atoms): 14 s on 4 vCPUs (AMD EPYC).", "Our DFT code, r²SCAN single point, 10 runs: from 8 s (6 atoms, 288 k-points, light settings) to 79 s (12 atoms, 144 k-points, spin-polarised, light settings) on 4 vCPUs (Intel Xeon), summing to 6.7 min.", "Our DFT code, r²SCAN relaxation (6 atoms, 324 k-points, 9 steps): 56 s on 4 vCPUs (Intel Xeon).", "Our DFT code, r²SCAN single point with band energies (6 atoms, 400 k-points, bands at 207 k-points): 30 s on 4 vCPUs (Intel Xeon).", "Our DFT code, r²SCAN single point with density of states (6 atoms, 200 k-points, 1,600-point k-mesh for the density of states): 23 s on 4 vCPUs (Intel Xeon).", "Our DFT code, r²SCAN+SOC single point with density of states (6 atoms, 200 k-points, 1,600-point k-mesh for the density of states): 32 s on 16 vCPUs (AMD EPYC).", "Together these used 43 vCPU-minutes."]}}